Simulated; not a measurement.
{"formula": "RbSc(SO4)2", "space_group": "P-3m1", "property": "Raman spectrum", "method": {"name": "harmonic modes at Γ, from force constants, Born charges and Raman tensors by perturbation theory in r²SCAN, with Placzek's formula for a powder's areas at 532 nm and 300 K, off resonance", "program": "The DFT code, with our own scripts for the modes, their symmetries and their areas", "known_error": "In our tests on 40 insulators, half of 110 measured Raman lines were met within 1.4%, and nine in ten within 7%; none of those crystals had an imaginary mode at Γ."}, "notes": ["Strongest means of largest area. Widths aren't calculated, and a narrow line may stand taller.", "A mode whose frequency is imaginary or zero has no Raman strength.", "Only a few kinds of bond are examined in naming a mode's motion, so it may also stretch others.", "A negative frequency is an imaginary one.", "The remaining notes are on the crystal's structure and ground state.", "The gap in r²SCAN is typically 20 to 30% too narrow, by our tests."], "caution": "Some of these results are doubtful; see the notes after them.", "values": {"lines_allowed_by_symmetry": 9, "strongest_line_cm-1": null, "strongest_line_percent_of_area": null, "strongest_line_efficiency_1e-9_per_cm_per_sr": null, "total_efficiency_1e-9_per_cm_per_sr": null, "lines": [{"frequency_cm-1": -37, "symmetry": "Eg", "area_percent_of_strongest": null, "kinetic_energy_and_motion": "O 95%; turns SO₄ groups"}, {"frequency_cm-1": 174, "symmetry": "Eg", "area_percent_of_strongest": null, "kinetic_energy_and_motion": "O 79%, S 21%; shifts SO₄ groups"}, {"frequency_cm-1": 214, "symmetry": "A1g", "area_percent_of_strongest": null, "kinetic_energy_and_motion": "O 64%, S 36%; shifts SO₄ groups"}, {"frequency_cm-1": 438, "symmetry": "Eg", "area_percent_of_strongest": null, "kinetic_energy_and_motion": "O 100%; bends SO₄ groups"}, {"frequency_cm-1": 595, "symmetry": "A1g", "area_percent_of_strongest": null, "kinetic_energy_and_motion": "O 80%, S 20%; bends SO₄ groups"}, {"frequency_cm-1": 628, "symmetry": "Eg", "area_percent_of_strongest": null, "kinetic_energy_and_motion": "O 67%, S 33%; bends SO₄ groups"}, {"frequency_cm-1": 1047, "symmetry": "Eg", "area_percent_of_strongest": null, "kinetic_energy_and_motion": "O 60%, S 40%; stretches S–O antisymmetrically"}, {"frequency_cm-1": 1079, "symmetry": "A1g", "area_percent_of_strongest": null, "kinetic_energy_and_motion": "O 100%; stretches S–O symmetrically"}, {"frequency_cm-1": 1297, "symmetry": "A1g", "area_percent_of_strongest": null, "kinetic_energy_and_motion": "O 56%, S 44%; stretches S–O antisymmetrically"}], "optical_modes_by_where_symmetry_allows_them": {"Raman": "4A1g + 5Eg", "infrared": "5A2u + 6Eu", "neither Raman nor infrared": "A1u + A2g"}, "mean_electronic_permittivity": 2.49}, "structure": {"cell": {"a": 5.261, "c": 7.979}, "sites": [["Rb", "1a", 0, 0, 0], ["Sc", "1b", 0, 0, 0.5], ["S", "2d", "1/3", "2/3", 0.2777], ["O", "2d", "1/3", "2/3", 0.0965], ["O", "6i", 0.1809, 0.8191, 0.343]], "relaxed_in": "r²SCAN", "starting_structure": "a calculated one from the Materials Cloud three-dimensional crystals database, as copied in the data set Massive Atomic Diversity"}, "ground_state": {"method": "r²SCAN", "program": "dft", "energy_above_hull_meV_per_atom": 10, "magnetic_order": "none"}, "notes_on_the_results": {"notes": ["By the unsettled areas, the line of largest area above 50 cm⁻¹, at 1047 cm⁻¹ and of symmetry Eg, has an efficiency of 175 × 10⁻⁹ per cm and steradian, and 52% of the area of all the lines above 50 cm⁻¹. Together, they have 335 × 10⁻⁹ per cm and steradian.", "No strongest line or area counts as a value, since the structure is unstable as calculated.", "For the three strongest lines by the unsettled areas, the sites with at least 15% of the kinetic energy are: O2 (60%) and S (40%) in the Eg line at 1047 cm⁻¹; O2 (46%), S (36%) and O1 (18%) in the A1g line at 214 cm⁻¹; O1 (51%), O2 (27%) and S (21%) in the Eg line at 174 cm⁻¹. An element's sites are numbered in the structure's order.", "An imaginary frequency means that in r²SCAN the crystal would distort along that vibration. Moving the atoms along the vibration at 81i cm⁻¹ would lower the space group to P-3.", "An imaginary mode, A2g at 81i cm⁻¹, isn't Raman-active, and so isn't among the lines.", "Its harmonic spectrum, by frozen waves, has a mode of 81i cm⁻¹ at A, so the crystal may distort at 0 K, and all of this is for the undistorted structure.", "The remaining notes are on the crystal's structure and ground state.", "The crystal lies 10 meV per atom above another structure of this formula, one from OQMD in space group P-3."]}, "run_times": {"this_property": ["r²SCAN DFPT Γ-point phonons, permittivity and Born charges with their ground state (12 atoms, 75 k-points, further k-points of its own for the field's response): 20 s on 16 vCPUs (AMD EPYC).", "r²SCAN DFPT Raman tensors and χ⁽²⁾ with their ground state (12 atoms, 18 k-points, 48-point k-mesh for the density and further k-points of its own for the field's response): 14 s on 16 vCPUs (Intel Xeon).", "Together these used 9.1 vCPU-minutes."]}}